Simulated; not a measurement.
{"material": "amorphous SiO₂/largely crystalline HfO₂ with an oxide layer of 50% B and 50% Ce", "family": "dipole layers between amorphous silica and largely crystalline hafnia", "design": {"dopant": "B", "codopant": "Ce", "share": 50}, "added_cations_1e14_per_cm2": {"B": 3.63, "Ce": 3.63}, "method": "Learned potentials made this structure. NEP89 quenched the two films, and PET-MAD relaxed them, and then, with every mass set to 25 u, melted the middle of the stack at 5000 K, held it at 3200 K for 4.5 ps, cooled it to 1400 K in 9 ps and then to 100 K, and relaxed it. r²SCAN at 500 eV (PAW, Γ point, dipole correction) then relaxed it for up to 12 steps, towards 0.12 eV/Å. Atoms tagged 0 stayed where the potentials put them, and those tagged 2 moved as one body. The undoped stacks' and crystalline oxides' values were calculated beforehand in the DFT code, with the same PAW files. A threshold shift is the vacuum step of a blank, which is the same stack with a layer of HfO₂, less this stack's.", "check_against_measurements": "This method missed its check: for six elements, differences between mean shifts were 0.32 V off, where 0.25 was allowed and predicting no change gives 0.44. That supports a large change's direction, and not its size. The other quantities are unchecked. No measured shift was compared for B. No measured shift was compared for Ce.", "limits": "There is no silicon channel, gate metal or fixed charge, and the layer was put at the interface by hand. The potentials have no explicit long-range electrostatics. PET-MAD's energies favour large dipoles more than r²SCAN's do, so it probably exaggerates differences between layers. The slab's free faces can set its gap. The melt's height is fixed by an assumed volume for each oxide, which the added thickness mostly repeats.", "note": "This is one small glass. Its step scatters from glass to glass by 0.6 to 1.2 V, depending on the layer, so only the mean of many is a prediction. A state's shares are as the DFT code divides it among the atoms, and another division would give other shares.", "zero_of_the_shifts": "The blank only adds HfO₂ to HfO₂, which should shift nothing, yet its vacuum step lies 0.26 ± 0.05 V from that of the stack with no layer, for an unknown cause. So the zero of these shifts is unsure by about that much, and those from the blank were mostly more negative than the measured ones.", "threshold_shift_of_all_cells_V": {"mean": -0.518, "standard_error": 0.064, "cells": 124, "mean_from_the_stack_with_no_layer": -0.257}, "r2SCAN": {"vacuum_step_hafnia_less_silica_eV": -0.355, "slab_gap_eV": 1.272, "highest_filled_state_shares": {"O": 0.93, "Si": 0.0, "Hf": 0.03, "Ce": 0.03, "B": 0.01}, "lowest_empty_state_shares": {"O": 0.03, "Si": 0.0, "Hf": 0.0, "Ce": 0.96, "B": 0.0}, "threshold_shift_V": -1.01, "largest_force_left_eV_per_angstrom": 0.033, "dopants": {"B": {"effective_coordination_number": 2.96, "oxygen_bond_angstrom": 1.373, "share_of_its_oxygens_on_Si": 0.42, "share_of_its_oxygens_on_Hf": 0.5}, "Ce": {"effective_coordination_number": 4.74, "oxygen_bond_angstrom": 2.204, "share_of_its_oxygens_on_Si": 0.31, "share_of_its_oxygens_on_Hf": 0.56}}, "Si_O_Si_bridges": 43, "oxygens_on_one_Si": 10, "O_O_bonds": 0}, "structure_from_the_learned_potentials": {"cell_angstrom": [10.5, 10.5, 29.0], "elements": "O O O O O Si Si O Si Si Si Si O O O O O O Si O O O Si O Si Si O Si Si O O O O O O Si O O O O Si O O O O Si Si Si O O O Si Si Si O O O O O O O Si O O O Si O O Si Si O O Hf O O O Hf Hf O O O O Hf O O Hf O O Hf O Hf O O O Hf O O O O O Hf Hf O O O O O O O Hf O O O O O O O Hf Hf Hf Hf O O O O O Hf O O Hf Hf O O Hf Hf O O Hf Hf O Hf Hf O O O O Ce O O O B B O Ce O B Ce B O O O O O O Ce O", "tags": "0001110111010010110000111011001110100011000101001010110000100111100011111221121121211121112222111222211222222112111211222111222222121121121112211111111111111111111111", "positions_angstrom": [[0.65, 7.372, 8.632], [7.923, 1.244, 8.861], [8.606, 9.774, 5.848], [1.071, 4.097, 12.578], [5.996, 2.163, 14.122], [7.743, 7.428, 9.879], [7.054, 9.508, 6.29], [6.947, 6.921, 11.149], [8.521, 2.72, 9.165], [6.161, 6.234, 12.381], [3.577, 5.791, 7.223], [6.745, 0.703, 13.958], [9.646, 9.429, 8.155], [1.666, 3.479, 5.296], [7.691, 9.112, 9.939], [0.365, 2.667, 7.394], [0.492, 6.695, 13.034], [2.894, 7.559, 10.202], [6.63, 6.561, 7.026], [2.725, 1.775, 6.917], [2.504, 6.864, 6.624], [7.392, 6.573, 8.47], [1.467, 2.536, 12.642], [7.294, 2.834, 16.051], [8.091, 4.079, 11.945], [6.426, 0.661, 8.598], [5.57, 0.579, 9.991], [0.336, 5.423, 12.012], [10.016, 9.482, 6.587], [9.395, 3.806, 5.523], [10.017, 2.288, 9.697], [9.372, 7.578, 10.16], [4.058, 0.685, 12.313], [0.58, 0.2, 6.404], [6.551, 6.796, 13.881], [1.262, 1.297, 7.407], [8.175, 3.65, 7.836], [7.003, 2.709, 5.597], [7.87, 3.435, 10.458], [4.817, 8.925, 11.276], [0.353, 3.848, 6.247], [1.536, 0.612, 8.836], [5.041, 6.431, 7.314], [1.526, 1.728, 11.209], [3.737, 4.37, 6.477], [3.779, 7.734, 11.555], [5.783, 1.675, 5.906], [3.136, 2.977, 5.912], [9.249, 5.234, 11.79], [4.432, 2.27, 5.179], [2.854, 2.332, 13.426], [7.929, 3.869, 6.25], [1.879, 6.511, 9.516], [0.567, 1.113, 10.085], [6.676, 9.743, 7.863], [6.801, 7.912, 6.121], [5.627, 1.62, 7.54], [6.175, 0.134, 5.464], [7.023, 3.991, 19.218], [0.434, 5.36, 6.864], [0.163, 8.031, 6.171], [9.326, 9.178, 9.71], [10.206, 10.255, 10.621], [4.601, 6.406, 12.006], [6.288, 10.323, 15.205], [0.928, 6.899, 7.077], [2.892, 5.455, 8.654], [7.207, 5.324, 6.139], [5.247, 10.475, 11.477], [1.731, 7.455, 13.857], [1.088, 5.671, 10.609], [2.761, 8.015, 12.753], [1.075, 9.736, 16.511], [1.492, 0.066, 21.808], [10.236, 8.171, 23.818], [3.133, 9.166, 19.529], [6.812, 7.772, 18.478], [3.239, 1.482, 22.292], [6.57, 9.25, 19.89], [8.156, 1.361, 18.06], [6.741, 0.113, 23.763], [5.245, 6.39, 18.265], [10.237, 6.731, 22.295], [3.594, 0.468, 14.71], [9.426, 4.821, 15.28], [8.56, 5.13, 19.72], [4.988, 7.846, 22.005], [3.29, 5.739, 16.875], [1.637, 0.243, 19.595], [1.419, 6.687, 18.35], [4.989, 9.319, 23.393], [8.5, 5.317, 21.809], [3.238, 0.113, 23.764], [8.485, 7.843, 22.007], [4.596, 9.825, 16.097], [3.333, 6.167, 20.049], [10.237, 0.923, 20.145], [6.735, 8.172, 23.821], [4.988, 2.597, 22.001], [6.74, 5.362, 23.764], [4.989, 4.068, 23.392], [1.349, 5.196, 19.719], [8.858, 8.492, 13.813], [10.241, 5.362, 23.768], [3.239, 5.364, 23.766], [3.239, 8.173, 23.819], [8.5, 0.066, 21.809], [1.491, 5.316, 21.809], [10.241, 0.111, 23.766], [10.11, 7.65, 18.399], [4.681, 3.409, 18.777], [8.489, 2.594, 22.006], [5.119, 8.812, 17.876], [8.496, 6.367, 18.081], [0.625, 9.376, 18.472], [1.488, 7.844, 22.008], [8.564, 3.174, 13.152], [3.417, 7.396, 18.143], [3.237, 6.733, 22.294], [6.736, 6.733, 22.295], [1.489, 9.318, 23.394], [6.827, 6.476, 20.192], [1.901, 4.141, 15.852], [3.319, 1.208, 20.188], [4.993, 0.07, 21.808], [10.241, 2.921, 23.816], [8.489, 9.317, 23.394], [6.737, 2.923, 23.817], [1.492, 2.594, 22.004], [1.491, 4.067, 23.393], [8.322, 0.193, 19.606], [3.241, 2.922, 23.818], [1.943, 0.868, 17.618], [5.181, 5.063, 19.703], [6.738, 1.484, 22.293], [10.151, 6.634, 20.216], [10.263, 7.98, 16.414], [8.492, 4.068, 23.393], [4.862, 10.313, 19.593], [6.573, 1.318, 20.075], [6.428, 2.37, 18.047], [10.24, 1.481, 22.292], [4.99, 5.318, 21.807], [2.106, 3.626, 18.889], [10.394, 0.507, 15.566], [6.651, 4.71, 12.357], [9.39, 2.683, 15.063], [0.298, 1.761, 13.423], [8.559, 8.961, 18.553], [5.009, 0.836, 17.771], [6.058, 7.476, 15.056], [3.552, 1.139, 13.526], [5.043, 3.013, 16.183], [3.059, 2.892, 17.271], [6.534, 0.106, 12.455], [6.082, 2.722, 15.379], [10.022, 10.106, 13.508], [2.44, 5.4, 15.875], [4.885, 8.084, 15.074], [2.844, 8.778, 16.679], [2.207, 6.336, 14.871], [8.342, 0.847, 14.089], [10.168, 4.1, 19.631], [1.171, 8.857, 14.469], [8.91, 6.8, 15.144], [6.949, 7.439, 16.12]]}, "structure_after_r2SCAN": {"cell_angstrom": [10.5, 10.5, 29.0], "elements": "O O O O O Si Si O Si Si Si Si O O O O O O Si O O O Si O Si Si O Si Si O O O O O O Si O O O O Si O O O O Si Si Si O O O Si Si Si O O O O O O O Si O O O Si O O Si Si O O Hf O O O Hf Hf O O O O Hf O O Hf O O Hf O Hf O O O Hf O O O O O Hf Hf O O O O O O O Hf O O O O O O O Hf Hf Hf Hf O O O O O Hf O O Hf Hf O O Hf Hf O O Hf Hf O Hf Hf O O O O Ce O O O B B O Ce O B Ce B O O O O O O Ce O", "tags": "0001110111010010110000111011001110100011000101001010110000100111100011111221121121211121112222111222211222222112111211222111222222121121121112211111111111111111111111", "positions_angstrom": [[0.65, 7.372, 8.632], [7.923, 1.244, 8.861], [8.606, 9.774, 5.848], [1.105, 3.97, 12.476], [5.969, 1.896, 13.969], [7.747, 7.369, 9.885], [7.054, 9.508, 6.29], [6.977, 6.735, 11.101], [8.535, 2.709, 9.143], [6.115, 6.02, 12.255], [3.577, 5.791, 7.223], [6.698, 0.429, 13.841], [9.646, 9.429, 8.155], [1.666, 3.479, 5.296], [7.673, 9.043, 9.937], [0.365, 2.667, 7.394], [0.596, 6.595, 12.676], [2.643, 7.405, 10.391], [6.63, 6.561, 7.026], [2.725, 1.775, 6.917], [2.504, 6.864, 6.624], [7.392, 6.573, 8.47], [1.493, 2.416, 12.643], [7.263, 2.612, 15.89], [8.069, 3.895, 11.935], [6.426, 0.661, 8.598], [5.526, 0.485, 9.949], [0.313, 5.231, 11.852], [10.016, 9.482, 6.587], [9.395, 3.806, 5.523], [10.022, 2.264, 9.697], [9.376, 7.529, 10.154], [4.016, 0.444, 12.274], [0.58, 0.2, 6.404], [6.464, 6.644, 13.72], [1.262, 1.297, 7.407], [8.175, 3.65, 7.836], [7.003, 2.709, 5.597], [7.846, 3.431, 10.393], [4.74, 8.737, 11.157], [0.353, 3.848, 6.247], [1.536, 0.612, 8.836], [5.041, 6.431, 7.314], [1.518, 1.596, 11.221], [3.737, 4.37, 6.477], [3.744, 7.539, 11.568], [5.783, 1.675, 5.906], [3.136, 2.977, 5.912], [9.202, 5.094, 11.896], [4.432, 2.27, 5.179], [2.921, 2.209, 13.347], [7.929, 3.869, 6.25], [1.775, 6.389, 9.508], [0.549, 1.068, 10.077], [6.676, 9.743, 7.863], [6.801, 7.912, 6.121], [5.627, 1.62, 7.54], [6.175, 0.134, 5.464], [6.806, 3.529, 18.958], [0.434, 5.36, 6.864], [0.163, 8.031, 6.171], [9.307, 9.124, 9.693], [10.18, 10.212, 10.588], [4.585, 6.163, 11.781], [6.114, 10.001, 15.0], [0.928, 6.899, 7.077], [2.892, 5.455, 8.654], [7.207, 5.324, 6.139], [5.199, 10.284, 11.395], [1.681, 7.19, 13.766], [0.88, 5.357, 10.342], [2.95, 7.737, 12.939], [0.907, 9.337, 16.352], [1.273, -0.465, 21.538], [10.017, 7.64, 23.548], [2.933, 8.654, 19.267], [6.621, 7.316, 18.236], [3.02, 0.952, 22.021], [6.389, 8.781, 19.655], [7.9, 0.815, 17.764], [6.521, -0.418, 23.493], [5.034, 5.937, 17.963], [10.018, 6.2, 22.024], [3.426, 0.268, 14.637], [9.28, 4.63, 15.025], [8.351, 4.66, 19.442], [4.768, 7.315, 21.734], [3.046, 5.16, 16.62], [1.422, -0.245, 19.379], [1.219, 6.213, 18.047], [4.769, 8.788, 23.123], [8.28, 4.786, 21.539], [3.019, -0.418, 23.494], [8.266, 7.312, 21.737], [4.432, 9.488, 15.936], [3.12, 5.682, 19.756], [10.014, 0.448, 19.88], [6.515, 7.641, 23.551], [4.769, 2.066, 21.731], [6.521, 4.831, 23.493], [4.77, 3.537, 23.122], [1.135, 4.716, 19.425], [8.813, 8.287, 13.446], [10.022, 4.831, 23.498], [3.02, 4.833, 23.496], [3.02, 7.642, 23.549], [8.28, -0.465, 21.539], [1.272, 4.785, 21.539], [10.022, -0.42, 23.496], [9.901, 7.159, 18.125], [4.453, 2.936, 18.566], [8.27, 2.063, 21.736], [4.928, 8.386, 17.665], [8.279, 5.914, 17.843], [0.437, 8.879, 18.277], [1.269, 7.313, 21.738], [8.562, 2.848, 12.996], [3.22, 6.935, 17.866], [3.018, 6.202, 22.023], [6.517, 6.202, 22.024], [1.27, 8.787, 23.124], [6.597, 5.99, 19.921], [1.49, 3.692, 15.626], [3.116, 0.698, 19.932], [4.774, -0.461, 21.538], [10.021, 2.39, 23.546], [8.27, 8.786, 23.123], [6.518, 2.392, 23.547], [1.272, 2.063, 21.734], [1.272, 3.536, 23.123], [8.108, -0.3, 19.349], [3.022, 2.391, 23.548], [1.764, 0.417, 17.425], [4.962, 4.613, 19.427], [6.519, 0.953, 22.023], [9.958, 6.13, 19.943], [10.048, 7.635, 16.162], [8.273, 3.537, 23.123], [4.652, 9.819, 19.359], [6.354, 0.842, 19.811], [6.24, 1.917, 17.838], [10.021, 0.95, 22.022], [4.771, 4.788, 21.537], [1.918, 3.137, 18.63], [10.318, 0.192, 15.403], [6.625, 4.508, 12.354], [9.39, 2.51, 15.005], [0.348, 1.646, 13.456], [8.382, 8.477, 18.331], [4.766, 0.401, 17.539], [5.965, 7.201, 14.942], [3.513, 0.952, 13.464], [5.001, 2.615, 16.049], [2.898, 2.438, 17.018], [6.521, -0.131, 12.322], [6.058, 2.442, 15.233], [9.978, 9.961, 13.38], [2.09, 4.93, 15.686], [4.751, 7.703, 15.008], [2.671, 8.379, 16.433], [1.792, 5.977, 14.792], [8.281, 0.595, 14.064], [9.949, 3.657, 19.142], [1.038, 8.584, 14.298], [8.794, 6.601, 14.743], [6.892, 7.168, 15.954]]}, "run_times": ["melt and quench of 2 cells with the learned potential PET-MAD, 64 runs (166 atoms): 3,548 to 6,232 s each on 4 vCPUs (AMD EPYC, Intel Xeon).", "r²SCAN relaxation, 127 runs (166 atoms): 503 to 9,206 s each on 16 vCPUs (AMD EPYC, Intel Xeon).", "HSE06 single point, 4 runs (166 atoms): 653 to 1,732 s each on 16 vCPUs (AMD EPYC, Intel Xeon)."]}